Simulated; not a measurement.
{"formula": "LaTiSbO6", "space_group": "P312", "property": "surface energy and band edges", "of": {"face": "(1 1 -2 0)", "termination": "2 O, with O at 0.32 Å beneath it as cut"}, "method": {"name": "r²SCAN on a slab, with HSE06 for the band edges that are marked so", "program": "dft", "known_error": "In our tests on ten faces, ionisation energies were on average 0.4 eV off in HSE06 and 0.8 in r²SCAN, and up to 1.1 and 1.7 too low (MgO), and seven faces' affinities 0.3 and 0.4 eV off on average, and up to 0.9 and 1.2; the surface energy is untested."}, "notes": ["The band edges are the crystal's own, and leave out the face's states in the gap.", "The cut breaks 4.3 La–O (2.46 Å), 4.3 Sb–O (1.98 Å) and 4.3 Ti–O (1.97 Å) bonds per nm², for the two new faces together.", "The slab is bare and stoichiometric. A learned potential (PET-OMat) chose its cut and starting positions, from which r²SCAN relaxed it, with its middle held. A reconstruction may have been missed.", "The values leave out spin–orbit coupling.", "The remaining notes are on the crystal's structure and ground state.", "In a wide-gap oxide of Ti, V, Nb, Ta, Mo or W, the gap in r²SCAN is typically 0 to 15% below the measured edge of absorption, by our tests."], "caution": "The crystal's structure or ground state is in some doubt; see the notes after the results.", "structure": {"cell": {"a": 5.225, "c": 5.187}, "sites": [["La", "1a", 0, 0, 0], ["Ti", "1d", "1/3", "2/3", 0.5], ["Sb", "1f", "2/3", "1/3", 0.5], ["O", "6l", 0.0019, 0.3754, 0.289]], "relaxed_in": "r²SCAN", "starting_structure": "a calculated one from the Materials Project", "slab": {"atoms": 54, "thickness_A": 15.7, "surface_cell": {"a": 5.19, "b": 9.05, "gamma": 90.0}}}, "values": {"surface_energy_J_per_m2": 1.25, "ionisation_energy_eV": 7.53, "electron_affinity_eV": 4.06, "ionisation_energy_hse06_eV": 8.3, "electron_affinity_hse06_eV": 3.6, "gap_at_face_eV": 3.12, "filled_surface_states_above_valence_top_eV": 0.35, "tensile_surface_stress_averaged_over_directions_N_per_m": 0.9, "outer_atoms_move_out_from_slab_middle_A": {"O": -0.11}}, "ground_state": {"method": "r²SCAN", "program": "dft", "energy_above_hull_meV_per_atom": 8, "magnetic_order": "none"}, "notes_on_the_results": {"notes": ["The remaining notes are on the crystal's structure and ground state.", "The crystal lies 8 meV per atom above another structure of this formula, one built by analogy with a form of LaTiTaO₆, in space group Pna2_1."]}, "run_times": {"this_property": ["The learned potential PET-OMat, first guess at the structure, which DFT may not use (9 atoms): 8 s on 4 vCPUs (Intel Xeon).", "The learned potential PET-OMat, screening and relaxations of candidate slabs, 5 runs (at most 128 atoms): from 75 s (1 face) to 10 min (12 faces) on 16 vCPUs (AMD EPYC), summing to 18 min.", "r²SCAN single point, 12 runs: from 16 s (36 atoms, 12 k-points, cell with vacuum) to 5.5 min (90 atoms, 66 k-points, cell with vacuum) on 16 vCPUs, summing to 15 min.", "r²SCAN single point, 10 runs: from 9 s (9 atoms, 96 k-points) to 95 s (54 atoms, 9 k-points, cell with vacuum) on 4 vCPUs, summing to 5.5 min.", "r²SCAN relaxation in a fixed cell, 2 runs (54 atoms, cell with vacuum): 3.9 min (8 k-points, 12 steps) and 6.3 min (6 k-points, 9 steps) on 4 vCPUs (Intel Xeon).", "r²SCAN relaxation in a fixed cell, 3 runs (cell with vacuum): from 43 s (36 atoms, 8 k-points, 7 steps) to 63 s (81 atoms, 6 k-points, 8 steps) on 16 vCPUs (AMD EPYC), summing to 2.6 min.", "r²SCAN single point with band energies, 2 runs (cell with vacuum): 57 s (54 atoms, 12 k-points, bands at 18 k-points) and 85 s (81 atoms, 9 k-points, bands at 14 k-points) on 16 vCPUs (AMD EPYC).", "r²SCAN single point with band energies (9 atoms, 4×4×4 k-mesh, bands at 1 k-point): 5 s on 4 vCPUs (AMD EPYC).", "HSE06 single point with band energies (9 atoms, 4×4×4 k-mesh, bands at 2 k-points): 15 s on 16 vCPUs (Intel Xeon).", "HSE06 single point, 2 runs (cell with vacuum): 59 s (36 atoms, 6 k-points) and 78 s (54 atoms, 4 k-points) on 16 vCPUs (AMD EPYC).", "Together these used 12 vCPU-hours.", "These runs were for 6 cuts of its faces together."]}}